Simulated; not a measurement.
{"formula": "CaPdCu4", "space_group": "F-43m", "property": "Bader charges", "method": {"name": "r²SCAN, with Bader's analysis of the density", "program": "our DFT code", "known_error": "In our tests on over 100 crystals, our DFT code's and VASP's mean charges of an element differed by 0.01 e in the median, and by about 0.3 e at most, in perchlorates, where our DFT code's match a calculation with all the electrons."}, "notes": ["A Bader charge is not an oxidation state: in a salt it's usually smaller, and in an alloy it also counts how the atoms share the space.", "Our own script averages the atoms' charges, and gives any maximum of the density on a bond between two like atoms of a non-metal or metalloid to those atoms.", "Electrons between the atoms, as in an electride, count as an atom's unless the density has a maximum there."], "values": {"mean_charges_e": {"Ca": 1.34, "Pd": -0.61, "Cu": -0.18}, "mean_basin_volumes_Å3": {"Ca": 11.7, "Pd": 20.1, "Cu": 13.6}}, "structure": {"cell": {"a": 7.017}, "sites": [["Ca", "4a", 0, 0, 0], ["Pd", "4c", 0.25, 0.25, 0.25], ["Cu", "16e", 0.6242, 0.6242, 0.6242]], "relaxed_in": "r²SCAN", "starting_structure": "a calculated one from the Alexandria database"}, "ground_state": {"method": "r²SCAN", "program": "our DFT code", "energy_above_hull_meV_per_atom": 44, "magnetic_order": "none"}, "run_times": {"this_property": ["Our DFT code, r²SCAN single point with Bader charges (6 atoms, 1,024 k-points): 21 s on 4 vCPUs (Intel Xeon)."]}}